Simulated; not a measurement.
{"formula": "SrZnNi(PO4)2", "space_group": "P-1", "property": "phonon spectrum", "method": {"name": "harmonic phonons by finite displacements in r²SCAN+U", "program": "The DFT code for the forces and phonopy 4.13 for the interpolation, with our own scripts for the force constants and sums", "known_error": "In our tests of r²SCAN on magnetic insulators, mostly with a U, the highest optical frequency at Γ, without any longitudinal shift, was typically 1% from the measured one and at worst 35% (17 crystals), and the entropy, which lacks the spins' part, up to 22% too low (4)."}, "notes": ["The force constants are from frozen waves at 8 distinct wavevectors, on a superlattice that is at least 10 Å across.", "The LO–TO splitting is from Born charges and ε∞ found by perturbation theory with PBEsol+U, on the crystal as relaxed in PBEsol+U, with a U of 6.2 eV on Ni, so the longitudinal modes and the highest frequency are less sure than the rest.", "The optical frequencies at Γ are without the shift of the longitudinal modes.", "The sums over the modes are given whether or not the crystal survives to each temperature, and leave out anharmonicity, thermal expansion and the spins' part.", "An instability between the calculated wavevectors could be missed, as could a weak one to a uniform strain.", "The Debye temperature is that of a Debye spectrum with the same mean frequency, and can lie far from the usual one, which rests on the sound waves.", "The dispersion's lines are in the reciprocal axes of the conventional cell, and run from Γ up to the wave that doubles the primitive cell. A point with * is interpolated, which is least sure for the lowest branches, and can make a real mode imaginary. At ζ = 0 the longitudinal modes have their shift for that direction.", "Wavevectors q are in the reciprocal axes of the conventional cell.", "The remaining notes are on the crystal's structure and ground state.", "In our tests on oxides of divalent Mn or Ni, the gap in r²SCAN with a U was mostly too narrow, by up to 1.8 eV.", "r²SCAN+U can choose the wrong magnetic order, or give one to a crystal that really has none."], "values": {"has_imaginary_modes": false, "highest_frequency_cm-1": 1174, "optical_frequencies_at_gamma_cm-1": [73, 88, 101, 104, 106, 116, 120, 131, 137, 138, 146, 147, 156, 165, 167, 170, 173, 190, 193, 212, 215, 220, 226, 231, 235, 246, 260, 264, 265, 283, 288, 293, 298, 302, 315, 320, 325, 336, 345, 433, 438, 452, 461, 462, 483, 488, 497, 546, 554, 555, 565, 568, 576, 590, 601, 605, 611, 623, 626, 918, 920, 930, 933, 947, 954, 967, 984, 990, 1002, 1045, 1046, 1081, 1088, 1118, 1163], "highest_longitudinal_frequency_at_gamma_cm-1": 1173, "frequencies_at_zone_boundary_cm-1": {"q = (0, 0, 1/2)": [53, 61, 69, 75, 76, 97, 100, 106, 111, 120, 130, 135, 137, 141, 147, 157, 159, 166, 175, 176, 197, 199, 213, 218, 223, 224, 232, 234, 241, 264, 265, 268, 285, 289, 295, 302, 306, 312, 327, 327, 339, 356, 435, 435, 452, 460, 463, 482, 489, 496, 552, 553, 556, 568, 569, 576, 598, 602, 608, 613, 623, 628, 919, 920, 931, 947, 947, 954, 968, 984, 1001, 1007, 1048, 1049, 1082, 1091, 1165, 1167], "q = (0, 1/2, 1/2)": [64, 69, 70, 73, 84, 86, 94, 111, 115, 122, 125, 128, 139, 143, 154, 156, 158, 163, 181, 185, 185, 206, 211, 216, 222, 224, 231, 248, 255, 263, 276, 278, 283, 287, 288, 292, 308, 313, 314, 327, 333, 351, 435, 437, 448, 461, 467, 477, 494, 497, 543, 556, 561, 564, 578, 580, 592, 598, 610, 611, 628, 629, 921, 922, 930, 933, 947, 963, 975, 978, 1005, 1005, 1045, 1058, 1079, 1113, 1149, 1162], "q = (1/2, 1/2, 0)": [64, 75, 76, 87, 95, 108, 114, 115, 121, 130, 132, 135, 142, 144, 161, 168, 172, 177, 177, 181, 195, 196, 208, 209, 216, 218, 229, 234, 252, 259, 267, 271, 282, 293, 297, 298, 325, 327, 329, 334, 344, 350, 430, 438, 444, 460, 474, 480, 490, 490, 546, 553, 556, 558, 563, 572, 589, 601, 613, 619, 624, 632, 920, 922, 923, 927, 936, 954, 974, 994, 1006, 1026, 1057, 1078, 1080, 1124, 1129, 1146], "q = (1/2, 1/2, 1/2)": [65, 67, 79, 83, 100, 112, 112, 122, 124, 129, 132, 135, 140, 145, 156, 159, 168, 173, 180, 182, 195, 197, 212, 214, 216, 218, 224, 237, 252, 258, 267, 276, 279, 284, 295, 298, 327, 328, 329, 331, 348, 352, 435, 436, 444, 459, 474, 482, 483, 492, 548, 556, 557, 558, 559, 573, 589, 604, 613, 618, 628, 628, 920, 921, 923, 928, 937, 954, 973, 991, 1006, 1027, 1057, 1074, 1100, 1105, 1125, 1155], "q = (0, 1/2, 0)": [66, 73, 76, 87, 88, 98, 99, 107, 112, 120, 122, 125, 140, 140, 144, 152, 156, 166, 178, 180, 188, 203, 205, 216, 220, 231, 232, 242, 251, 270, 273, 276, 284, 286, 293, 305, 309, 310, 314, 328, 334, 355, 434, 439, 447, 459, 467, 479, 493, 496, 544, 554, 563, 566, 569, 579, 598, 598, 604, 613, 628, 629, 922, 924, 929, 935, 947, 963, 974, 984, 1001, 1004, 1048, 1056, 1108, 1113, 1119, 1158], "q = (1/2, 0, 0)": [67, 78, 87, 87, 107, 108, 115, 120, 122, 133, 135, 142, 150, 159, 159, 161, 162, 168, 172, 182, 191, 195, 199, 214, 222, 225, 238, 239, 248, 250, 261, 275, 277, 293, 296, 298, 318, 324, 329, 334, 349, 351, 424, 442, 454, 460, 464, 471, 489, 493, 544, 547, 555, 563, 566, 578, 591, 595, 618, 626, 629, 630, 920, 920, 929, 932, 946, 947, 972, 991, 1005, 1030, 1066, 1073, 1089, 1116, 1131, 1137], "q = (1/2, 0, 1/2)": [74, 76, 91, 100, 102, 105, 109, 110, 129, 135, 140, 143, 145, 151, 156, 162, 163, 166, 179, 180, 190, 193, 202, 214, 217, 222, 236, 242, 244, 251, 261, 271, 288, 292, 297, 301, 321, 325, 328, 333, 345, 351, 424, 440, 450, 461, 464, 473, 485, 496, 544, 551, 552, 566, 566, 577, 590, 594, 617, 621, 630, 636, 921, 921, 930, 931, 945, 947, 972, 991, 1003, 1030, 1067, 1079, 1085, 1101, 1132, 1147]}, "dispersion_cm-1": {"(ζ, 0, 0)": {"ζ = 0": [0, 0, 0, 73, 89, 101, 106, 110, 116, 123, 131, 138, 138, 146, 148, 156, 166, 167, 170, 173, 190, 196, 215, 216, 220, 226, 235, 235, 252, 260, 265, 267, 283, 288, 296, 300, 315, 320, 325, 329, 336, 355, 434, 438, 452, 462, 463, 483, 488, 497, 546, 555, 555, 565, 568, 576, 597, 601, 611, 623, 626, 630, 918, 920, 930, 934, 947, 955, 981, 984, 1000, 1002, 1045, 1079, 1088, 1104, 1134, 1163], "ζ = 1/4*": [46, 52, 86, 90, 96, 106, 111, 115, 123, 126, 134, 139, 144, 148, 155, 159, 162, 165, 168, 179, 194, 201, 205, 207, 218, 221, 234, 240, 249, 256, 264, 265, 275, 287, 298, 306, 316, 320, 331, 337, 342, 353, 427, 441, 453, 460, 469, 474, 487, 495, 545, 548, 555, 565, 567, 577, 591, 601, 614, 623, 626, 632, 919, 920, 930, 933, 946, 950, 972, 993, 999, 1024, 1053, 1076, 1086, 1110, 1132, 1152], "ζ = 1/2": [67, 78, 87, 87, 107, 108, 115, 120, 122, 133, 135, 142, 150, 159, 159, 161, 162, 168, 172, 182, 191, 195, 199, 214, 222, 225, 238, 239, 248, 250, 261, 275, 277, 293, 296, 298, 318, 324, 329, 334, 349, 351, 424, 442, 454, 460, 464, 471, 489, 493, 544, 547, 555, 563, 566, 578, 591, 595, 618, 626, 629, 630, 920, 920, 929, 932, 946, 947, 972, 991, 1005, 1030, 1066, 1073, 1089, 1116, 1131, 1137]}, "(0, ζ, 0)": {"ζ = 0": [0, 0, 0, 73, 89, 101, 104, 106, 116, 122, 131, 138, 146, 146, 150, 156, 167, 167, 173, 175, 190, 193, 215, 220, 220, 230, 235, 236, 246, 260, 265, 282, 283, 288, 295, 301, 315, 316, 320, 325, 336, 346, 434, 438, 452, 461, 462, 483, 491, 497, 548, 555, 563, 565, 569, 576, 597, 601, 606, 611, 623, 629, 918, 920, 930, 947, 947, 964, 982, 984, 1001, 1002, 1045, 1049, 1088, 1113, 1125, 1163], "ζ = 1/4*": [42, 46, 68, 75, 83, 98, 103, 109, 116, 120, 124, 129, 137, 146, 151, 154, 160, 173, 174, 180, 186, 200, 209, 216, 222, 229, 234, 241, 246, 265, 272, 279, 282, 286, 295, 304, 310, 312, 318, 328, 335, 351, 434, 438, 450, 459, 466, 481, 492, 496, 546, 556, 562, 564, 570, 577, 598, 600, 604, 613, 625, 630, 921, 922, 928, 941, 947, 963, 975, 989, 997, 1005, 1048, 1051, 1094, 1116, 1123, 1161], "ζ = 1/2": [66, 73, 76, 87, 88, 98, 99, 107, 112, 120, 122, 125, 140, 140, 144, 152, 156, 166, 178, 180, 188, 203, 205, 216, 220, 231, 232, 242, 251, 270, 273, 276, 284, 286, 293, 305, 309, 310, 314, 328, 334, 355, 434, 439, 447, 459, 467, 479, 493, 496, 544, 554, 563, 566, 569, 579, 598, 598, 604, 613, 628, 629, 922, 924, 929, 935, 947, 963, 974, 984, 1001, 1004, 1048, 1056, 1108, 1113, 1119, 1158]}, "(0, 0, ζ)": {"ζ = 0": [0, 0, 0, 73, 94, 101, 104, 106, 116, 121, 131, 138, 138, 146, 147, 156, 167, 169, 173, 190, 193, 200, 213, 215, 220, 226, 233, 235, 246, 260, 264, 265, 283, 288, 293, 301, 314, 315, 324, 325, 336, 355, 433, 438, 452, 461, 462, 483, 488, 497, 549, 555, 558, 565, 569, 576, 598, 601, 611, 611, 623, 627, 918, 920, 930, 947, 948, 955, 967, 984, 1002, 1006, 1045, 1052, 1084, 1088, 1163, 1165], "ζ = 1/4*": [32, 34, 57, 75, 86, 95, 101, 103, 112, 127, 130, 135, 139, 147, 148, 158, 163, 169, 174, 183, 194, 197, 212, 219, 222, 226, 231, 234, 244, 263, 265, 267, 286, 287, 294, 302, 310, 313, 326, 326, 338, 356, 434, 437, 452, 461, 462, 483, 488, 496, 550, 554, 557, 567, 569, 576, 598, 602, 609, 612, 623, 627, 918, 920, 931, 947, 948, 955, 967, 984, 1001, 1007, 1046, 1051, 1083, 1090, 1164, 1166], "ζ = 1/2": [53, 61, 69, 75, 76, 97, 100, 106, 111, 120, 130, 135, 137, 141, 147, 157, 159, 166, 175, 176, 197, 199, 213, 218, 223, 224, 232, 234, 241, 264, 265, 268, 285, 289, 295, 302, 306, 312, 327, 327, 339, 356, 435, 435, 452, 460, 463, 482, 489, 496, 552, 553, 556, 568, 569, 576, 598, 602, 608, 613, 623, 628, 919, 920, 931, 947, 947, 954, 968, 984, 1001, 1007, 1048, 1049, 1082, 1091, 1165, 1167]}}, "density_of_states": {"bin_width_cm-1": 100, "percent_of_modes": [7, 21, 18, 8, 10, 10, 6, 0, 0, 10, 6, 4]}, "mean_frequency_cm-1": 453, "mean_frequency_by_element_cm-1": {"Sr": 128, "Zn": 179, "Ni": 220, "P": 638, "O": 512}, "debye_temperature_of_the_mean_frequency_K": 870, "widest_gap_cm-1": 282, "branch_groups": [{"branches": 42, "range_cm-1": [0, 359], "kinetic_energy_percent": {"O": 48, "Sr": 14, "Ni": 14, "Zn": 14}}, {"branches": 8, "range_cm-1": [424, 498], "kinetic_energy_percent": {"O": 91}}, {"branches": 6, "range_cm-1": [542, 580], "kinetic_energy_percent": {"O": 78, "P": 21}}, {"branches": 6, "range_cm-1": [588, 636], "kinetic_energy_percent": {"O": 79, "P": 18}}, {"branches": 10, "range_cm-1": [918, 1031], "kinetic_energy_percent": {"O": 75, "P": 25}}, {"branches": 6, "range_cm-1": [1043, 1174], "kinetic_energy_percent": {"O": 58, "P": 42}}], "zero_point_energy_meV_per_atom": 84.3, "vibrational_free_energy_meV_per_atom": {"50 K": 84, "100 K": 83, "200 K": 74, "298 K": 59, "600 K": -21, "1000 K": -178}, "vibrational_entropy_J_per_K_mol_atoms": {"50 K": 1.2, "100 K": 4.7, "200 K": 11.9, "298 K": 18.0, "600 K": 31.8, "1000 K": 43.5}, "isochoric_heat_capacity_J_per_K_mol_atoms": {"50 K": 2.8, "100 K": 7.5, "200 K": 13.5, "298 K": 17.0, "600 K": 21.9, "1000 K": 23.7}, "isochoric_specific_heat_at_298_K_J_per_g_K": 0.551, "mean_on_site_force_constant_N_per_m": {"Sr": 101, "Zn": 173, "Ni": 201, "P": 992, "O": 335}, "rms_displacement_along_one_axis_at_298_K_Å": {"Sr": 0.09, "Zn": 0.092, "Ni": 0.074, "P": 0.07, "O": 0.092}, "rms_displacement_along_one_axis_at_0_K_Å": {"Sr": 0.042, "Zn": 0.044, "Ni": 0.04, "P": 0.04, "O": 0.057}, "rms_displacement_by_axis_at_298_K_Å": {"Sr": {"a": 0.101, "b": 0.088, "c": 0.083}, "Zn": {"a": 0.077, "b": 0.106, "c": 0.1}, "Ni": {"a": 0.071, "b": 0.077, "c": 0.076}, "P": {"a": 0.064, "b": 0.073, "c": 0.072}, "O": {"a": 0.089, "b": 0.094, "c": 0.094}}}, "structure": {"cell": {"a": 5.419, "b": 6.842, "c": 9.264, "alpha": 110.65, "beta": 101.73, "gamma": 97.95}, "sites": [["Sr", "2i", 0.2551, 0.2016, 0.4491], ["Zn", "2i", 0.4866, 0.3859, 0.144], ["Ni", "2i", 0.1381, 0.8534, 0.0607], ["P", "2i", 0.1003, 0.5758, 0.2636], ["P", "2i", 0.343, 0.0223, 0.8017], ["O", "2i", 0.122, 0.4096, 0.1017], ["O", "2i", 0.1211, 0.9523, 0.8686], ["O", "2i", 0.1591, 0.8005, 0.263], ["O", "2i", 0.1721, 0.4734, 0.7126], ["O", "2i", 0.2394, 0.9993, 0.6312], ["O", "2i", 0.3043, 0.5525, 0.3937], ["O", "2i", 0.451, 0.1171, 0.1936], ["O", "2i", 0.5015, 0.2526, 0.92]], "relaxed_in": "r²SCAN+U (U = 2.4 eV on Ni)", "starting_structure": "a calculated one from the Open Quantum Materials Database"}, "ground_state": {"method": "r²SCAN+U", "program": "dft", "energy_above_hull_meV_per_atom": 3, "magnetic_order": "antiferromagnetic"}, "notes_on_the_results": {"notes": ["The zone's boundary is listed only where a wave doubles the cell. The softest mode there has 40% of its kinetic energy on O, 25% on Zn, 20% on Ni and 12% on P. O moves furthest.", "The forces are those of its calculated antiferromagnetic order at 0 K."]}, "run_times": {"this_property": ["r²SCAN+U single point, 352 runs (spin-polarised): from 41 s (52 atoms, 24 k-points) to 3.4 min (104 atoms, 12 k-points) on 16 vCPUs (AMD EPYC), summing to 10 h.", "PBEsol+U single point, 2 runs (52 atoms, spin-polarised): 27 s (24 k-points) and 50 s (72 k-points) on 16 vCPUs (AMD EPYC).", "PBEsol+U relaxation (52 atoms, 24 k-points, spin-polarised, 5 steps): 27 s on 16 vCPUs (AMD EPYC).", "PBEsol+U single point with band energies, 2 runs (52 atoms, 72 k-points, spin-polarised): 89 s (bands at 37 k-points) and 2.3 min (bands at 85 k-points) on 16 vCPUs (AMD EPYC).", "PBEsol+U DFPT permittivity and Born charges with their ground state (52 atoms, 24 k-points, 64-point k-mesh for the field's response in a reduced basis, spin-polarised): 14 min on 32 vCPUs (AMD EPYC).", "phonopy, phonon spectrum and thermal properties from given force constants (26 atoms): 51 s on 4 vCPUs (Intel Xeon).", "phonopy, phonon density of states from given force constants (26 atoms): 18 s on 4 vCPUs (Intel Xeon).", "phonopy, phonon dispersion from given force constants (26 atoms): 2 s on 4 vCPUs (Intel Xeon).", "Together these used 168 vCPU-hours."]}}